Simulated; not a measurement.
{"material": "amorphous Y₀.₆Si₀.₄O₁.₇ on SiGe", "family": "amorphous insulators on silicon, germanium and other cubic channels", "design": {"channel": "SiGe", "host": "Y", "guest": "Si", "share": 0.4, "nitrogen": 0}, "what": "band alignment of amorphous Y₀.₆Si₀.₄O₁.₇ and SiGe(001), as the mean of 10 stacks", "method": "A stack is periodic, with two abrupt interfaces on SiGe(001), and has no native oxide, interlayer, hydrogen or fixed charge. The insulator has just enough extra anions to take the electrons of the faces' cut bonds. The channel is an unstrained, ordered cell of eight atoms, and not a random alloy. The insulator was melted and quenched between the faces by the learned potential PET-MAD, with every mass set to 25 u, under restraints that keep the channel whole, its back bonds free of anions, the anions apart and the film unpolarised. Then r²SCAN relaxed it for up to about eight steps at one k-point, with the channel's inner planes held, and lined up the two sides by the potentials at their atoms. The insulator's edges are medians over 6 cells of the glass alone, which PET-MAD quenched and r²SCAN relaxed. They are from PBE0 with 1/ε∞ of exact exchange, in one snapshot of PET-MAD's zero-point and 300 K vibrations. The channel's edges are HSE06's at r²SCAN's lattice, with the valence edge raised as spin–orbit coupling raises r²SCAN's. The code is our DFT code, but for the channel's lattice and spin–orbit shift and the glass's ε∞, which are VASP's. The optical permittivity is from r²SCAN in VASP.", "check_against_measurements": {"summary": "This method failed its check, against internal photoemission from one group on 12 channels and photoemission from seven groups on silicon. Between channels, a change in the insulator's conduction edge over the channel's valence edge was 0.68 eV off (root mean square), where 0.5 was allowed and predicting no change gives 0.70. A change of insulator was 0.69 eV off for electrons, against 0.64, and 0.87 for holes, against 0.92. Without silica, both were about twice as far off as predicting no change. Against internal photoemission, the conduction edges of insulators other than silica lay 0.5 eV too low on silicon, on average, and 0.5 eV too high on germanium. Barriers for holes were 0.7 eV too high on average, and Al₂O₃'s and HfO₂'s on silicon 0.9 to 2.3 eV too high. Nine of the alloy channels weren't compared, SiGe among them. The channel's gap, which the barrier for electrons subtracts, is unchecked, as are the density, the permittivity and the bonds.", "properties": {}}, "caveats": ["The potential feels no long-range field, and it sets where the ions near the interface end up, and so the interface's dipole. Melting eight pairs again in r²SCAN moved their mean barriers by up to 0.7 eV, and the standard errors leave that out.", "A stack has a gap if r²SCAN gives it over 0.3 eV at its one k-point. The others are averaged in, and the mean is unsound if they are the majority.", "By our own rule, a cell is partly crystallised if its cations' strongest Bragg peak is over half a perfect crystal's. Glassy ones have 0.15 to 0.4 of it, and some lie between.", "The hybrid's gaps of these glasses can miss those of real films by about 2 eV either way. Silica's is 9.9 eV against a measured 8.9 (Afanas'ev and Stesmans, 2000)."], "percent_of_stacks_with_a_gap": 90.0, "channel_gap_ev": 0.881, "values": {"electron_barrier_ev": 2.466, "hole_barrier_ev": 3.56, "insulator_gap_ev": 6.907, "density_g_cm3": 4.061, "optical_permittivity": 3.127}, "standard_errors_of_sampling": {"electron_barrier_ev": 0.124, "hole_barrier_ev": 0.12, "insulator_gap_ev": 0.082, "density_g_cm3": 0.034, "optical_permittivity": 0.029}, "standard_deviation_between_stacks_ev": 0.321, "with_the_glass_edges_from": {"r2scan": {"electron_barrier_ev": 1.745, "hole_barrier_ev": 2.163}, "hse06": {"electron_barrier_ev": 2.033, "hole_barrier_ev": 2.934}, "dielectric_dependent_pbe0_at_rest": {"electron_barrier_ev": 2.59, "hole_barrier_ev": 3.757}}, "partly_crystallised_but_counted_with_the_rest": {"stacks": "0 of 10", "cells_of_the_glass": "0 of 6"}, "definitions": "The barrier for holes is the channel's valence edge less the insulator's, and that for electrons is the insulator's conduction edge less the channel's. By our own rule, the glass's valence edge passes over one filled level for every 20 anions, which in oxides usually puts it 0.2 to 0.7 eV under the highest, and with nitrogen can put it further. Its conduction edge passes over up to as many empty levels that are spread over fewer than ten atoms.", "run_times": ["r²SCAN and HSE06 on the channel's crystal in our DFT code (8 atoms): 40 s on 16 vCPUs (AMD EPYC).", "melt, quench and vibrations of the glass with PET-MAD, 6 runs (108 atoms): 786 to 2,354 s each on 4 vCPUs (AMD EPYC, Intel Xeon).", "r²SCAN relaxation of the glass in our DFT code, 6 runs (108 atoms): 112 to 362 s each on 16 vCPUs (AMD EPYC, Intel Xeon).", "levels of the glass in our DFT code, once with HSE06 and twice with dielectric-dependent PBE0, 6 runs (108 atoms): 221 to 355 s each on 16 vCPUs (AMD EPYC, Intel Xeon).", "melt and quench of the insulator on the channel with PET-MAD, 10 runs (231 atoms): 892 to 1,309 s each on 16 vCPUs (AMD EPYC).", "r²SCAN relaxation of the stack in our DFT code, 10 runs (231 atoms): 173 to 556 s each on 16 vCPUs (AMD EPYC, Intel Xeon)."]}